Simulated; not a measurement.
{"molecule": "Co(SiCl3)(CO)", "what": "How carbonyl(trichlorosilyl)cobalt ionises, takes up an electron and breaks into ions, in the gas", "formula": "CCl3CoOSi", "ligands": {"SiCl3": "trichlorosilyl", "CO": "carbonyl"}, "about": "Each species is calculated as one molecule in vacuum, in its lowest form found. Molecules are chosen to fill series, and some have never been made.", "series": ["The ions of Co(CO)X, in the gas", "The ions of Co(SiCl3)(CO)ₙ, in the gas", "Ions by the loss of X from Co(CO)X, in the gas", "Ions by the loss of SiCl3 from Co(SiCl3)(CO)ₙ, in the gas", "Ions by the loss of CO from Co(CO)X, in the gas", "Ions by the loss of CO from Co(SiCl3)(CO)ₙ, in the gas"], "method": {"program": "PySCF 2.15.1, with density fitting. Our own code converges most of its orbitals, by direct minimisation, moves the atoms, and does some of its sums in a faster order.", "structures": "Relaxed in ωB97X-D3(BJ) and def2-TZVP (def2-SVP on C and H past 12 atoms), with core potentials beyond Kr, and with diffuse s and p functions for an anion. Differences of its forces gave the harmonic vibrations. Hirshfeld's charges and spins rest on spherical, spin-restricted Hartree–Fock atoms in their ground configurations, with fractional fillings.", "search": "A neutral's shapes, conformers and spins were searched with the learned potential OrbMol-v2, and then with DFT. Each ion was relaxed in its likely spins, first in def2-SVP, from the neutral's structure, from forms that the potential proposed and, with up to 8 atoms, from stretched and bent ones. It's the lowest form that any start reached, even if its bonds changed. Other isomers weren't searched for, and may lie lower. For Co(SiCl3)(CO), Co(SiCl3) and Co(SiCl3)⁺, a low form with other bonds that the search had passed over was then tried in ωB97M-V. Whatever its spin, such a further form is given only if, with the shared terms, it's over 0.05 eV below the first in ωB97M-V, and below it in another functional too.", "energies": "Differences of single points on those structures, with all electrons and scalar relativity (X2C), in x2c-TZVPPall with diffuse s, p and d functions (on H, x2c-TZVPall with a diffuse s). Each electronic state is the lowest found in ωB97X-D3(BJ), and the other methods start from it. Open shells are unrestricted, and so is a singlet where that was found to lower it. The main method is ωB97M-V, whose VV10 term is added after convergence, and B2GP-PLYP is a double hybrid. Each species has the spin that is lowest in ωB97M-V, unless all three other functionals put another lower. PBE0, and r²SCAN more so, tend to spread a hole or an extra electron too widely, which makes such ions too stable. An anion counts only if it holds its electron, in ωB97M-V and at its own structure, since the energy of one that doesn't depends on the basis.", "CCSD(T)": "On BHandHLYP's determinant of the same state, in x2c-QZVPPall with diffuse s to f functions (on H, x2c-TZVPPall with diffuse s and p). The empty orbitals are cut to the natural ones with fillings over about 10⁻⁴, and MP2 adds the rest. The valence is correlated, with the outer core of groups 1 to 12 and the filled d shell of groups 13 and 14. It isn't extrapolated to a complete basis.", "shared_terms": "Every method's value includes the same spin–orbit shift, from two-component X2C with Boettger's screening, in a split-valence basis, with 30% exact and 70% non-collinear Slater exchange, whose spin part is scaled where a transition metal's spin would otherwise change. In tests that scaling itself lowered a state by up to 0.14 eV (2% of an ionisation energy), and which states had it isn't recorded. The shift can also miss much of a degenerate level's lowering, which matters most in small radicals of heavy metals. Adiabatic values and thresholds are for 0 K, with the same unscaled zero-point energies. Vertical ones have none. An affinity is positive where the anion lies below the neutral.", "neutrals_whose_search_was_refined_in_PBE0-D3(BJ)_in_dft": ["SiCl3", "CO"]}, "checks_against_measurements": ["On 24 measured vertical ionisation energies of transition metals' compounds (d⁰ and d¹⁰ halides and oxides, metallocenes and two carbonyls), ωB97M-V is off by a mean of 0.22 eV (2.3%), which passes the limit of 5% that was set beforehand, as do its trends. It had no case like this one, so this counts as unchecked.", "On 23 measured adiabatic ionisation energies of transition metals' compounds (small oxides, carbonyls, Cp compounds and three monofluorides), ωB97M-V is off by a mean of 0.22 eV (2.9%), which passes the limit of 5% that was set beforehand, as do its trends. It had no case like this one, so this counts as unchecked.", "On 36 measured adiabatic electron affinities of transition metals' compounds (mostly oxides and carbonyls, with only two halides), ωB97M-V is off by a mean of 0.20 eV (9.8%), which passes the limit of 12% that was set beforehand, as do its trends. It had no case like this one, so this counts as unchecked.", "On 14 measured vertical detachment energies (two thirds of them of metal halides' closed-shell anions), ωB97M-V is off by a mean of 0.13 eV (2.7%), but that is too few to judge. It gave no value for 1 more. Its mean signed error is -2.0%, and its largest is 0.22 eV. Its differences between related molecules are 17% off, and 5 of the 5 that are clearly not zero have the right sign. The other methods' mean errors are PBE0-D3(BJ) 11.1% on 14, r²SCAN-D4 15.0% on 14, B2GP-PLYP-D3(BJ) 5.4% on 14, CCSD(T) 1.2% on 14.", "On 16 measured thresholds of dissociative ionisation (of halomethanes, three hydrides and three carbonyls), ωB97M-V is off by a mean of 0.25 eV (2.1%), which passes the limit of 3% that was set beforehand, as do its trends. It had no case like this one, so this counts as unchecked.", "Vertical affinities and the other thresholds have no check of their own."], "check_of_the_search": "120 of these molecules, of up to 25 atoms, were drawn at random and calculated again from other starts, with twice the search. Of 63 main-group ones, 59 kept their ionisation energies and adiabatic affinity within 0.05 eV (about 0.5% of an ionisation energy), and in 1 a value changed by over 0.2 eV or only one search found the ion. Of 57 with a transition metal, 54 kept their ionisation energies and adiabatic affinity within 0.05 eV (about 0.5% of an ionisation energy), and in none a value changed by over 0.2 eV or only one search found the ion.", "check_in_a_second_code": "Psi4 1.11 repeated ωB97M-V's single points for 56 small molecules drawn at random, from its own first guess and with no search for the electronic state. Of 99 adiabatic ionisation energies and affinities, 88 agree within 0.02 eV (about 0.2% of an ionisation energy, or 1% of an affinity), and 9 differ by over 0.1 eV. In 8 of those Psi4's total energies are the higher, as they would be if it stopped in a higher state. The median difference is 0.3 meV. ", "doubts": ["Some of these results are doubtful; see the notes after them."], "ionisation": {"vertical_ionisation_energy": {"eV": {"ωB97M-V": 9.1, "PBE0-D3(BJ)": 9.03, "r²SCAN-D4": 9.02, "B2GP-PLYP-D3(BJ)": 9.18, "CCSD(T)": 9.22}, "agreement": "They agree on its sign, and span 0.20 eV (2% of ωB97M-V's).", "of_which_eV": {"spin–orbit": 0.0}}, "adiabatic_ionisation_energy": {"the_ion_is": "rearranged", "eV": {"ωB97M-V": 7.56, "PBE0-D3(BJ)": 7.57, "r²SCAN-D4": 7.3, "B2GP-PLYP-D3(BJ)": 7.69, "CCSD(T)": 7.35}, "agreement": "They agree on its sign, and span 0.39 eV (5% of ωB97M-V's).", "of_which_eV": {"zero-point": 0.03, "spin–orbit": 0.0}}, "the_ion's_relaxation_from_the_neutral's_structure_in_ωB97M-V_eV": -1.57, "the_orbital_that_is_emptied_in_ωB97M-V": {"percent_on": {"Cl 3p": 38, "Si 3p": 20, "Co 4s": 20, "Si 3s": 11, "beyond the free atoms' filled and partly filled shells": 5}, "rms_radius_Å": 2.0, "without_that_electron_it_is_a": "doublet"}, "notes": ["Co(SiCl3)(CO)⁺ has 1 new Co–Cl contact at a bonding distance (2.24 Å).", "A spectrum is unlikely to show the adiabatic value, since that form is so unlike the neutral, and a barrier may lie between them.", "In the search's def2-SVP, the lowest form with the neutral's bonds is a doublet 1.0 eV higher, which may not be a minimum."]}, "attachment": {"vertical_electron_affinity": {"eV": {"ωB97M-V": 1.57, "PBE0-D3(BJ)": 1.61, "r²SCAN-D4": 1.91, "B2GP-PLYP-D3(BJ)": 1.15, "CCSD(T)": 1.93}, "agreement": "They agree on its sign, and span 0.78 eV (50% of ωB97M-V's).", "of_which_eV": {"spin–orbit": 0.0}}, "adiabatic_electron_affinity": {"eV": {"ωB97M-V": 2.03, "PBE0-D3(BJ)": 2.07, "r²SCAN-D4": 2.4, "B2GP-PLYP-D3(BJ)": 2.01, "CCSD(T)": 2.44}, "agreement": "They agree on its sign, and span 0.43 eV (21% of ωB97M-V's).", "of_which_eV": {"zero-point": 0.02, "spin–orbit": 0.0}}, "anion's_vertical_detachment_energy": {"eV": {"ωB97M-V": 2.39, "PBE0-D3(BJ)": 2.37, "r²SCAN-D4": 2.61, "B2GP-PLYP-D3(BJ)": 2.26, "CCSD(T)": 2.68}, "agreement": "They agree on its sign, and span 0.42 eV (18% of ωB97M-V's).", "of_which_eV": {"spin–orbit": 0.01}}, "the_ion's_relaxation_from_the_neutral's_structure_in_ωB97M-V_eV": -0.44, "the_extra_electron's_orbital_in_the_relaxed_anion_in_ωB97M-V": {"percent_on": {"Co 3d": 68, "Co 4s": 29}, "rms_radius_Å": 1.3, "without_that_electron_it_is_a": "triplet"}}, "breaking": {"a_threshold_is": "The least energy that an electron has to bring, for two parts at rest in their lowest forms. An ion can appear later than that, since no barrier or rate of breaking is calculated, and attachment happens only at the molecule's resonances, which aren't calculated either. A negative threshold means that the step gives out energy. To break a bond into neutrals or an ion pair, an electron usually has to excite the molecule first, which can take several eV more than the energy given. Only the breaks that are listed were calculated, and another, such as one within a ligand or the loss of H2 or HX, may need less.", "breaks": [{"parts": [{"species": "Co(CO)", "name": "carbonylcobalt", "spins": {"Co(CO)": "doublet", "Co(CO)⁺": "triplet", "Co(CO)⁻": "triplet"}, "in_ωB97M-V_eV": {"adiabatic ionisation energy": 6.61, "adiabatic electron affinity": 0.61}}, {"species": "SiCl3", "name": "silicon trichloride", "spins": {"SiCl3": "doublet", "SiCl3⁺": "singlet", "SiCl3⁻": "singlet"}, "in_ωB97M-V_eV": {"adiabatic ionisation energy": 7.75, "adiabatic electron affinity": 3.03}}], "thresholds": [{"bond dissociation energy at 0 K": "Co(SiCl3)(CO) → Co(CO) + SiCl3", "eV": {"ωB97M-V": 3.12, "PBE0-D3(BJ)": 3.01, "r²SCAN-D4": 2.75, "B2GP-PLYP-D3(BJ)": 3.22, "CCSD(T)": 3.0}, "agreement": "They agree on its sign, and span 0.47 eV (15% of ωB97M-V's).", "of_which_eV": {"zero-point": -0.03, "spin–orbit": 0.0}}, {"dissociative ionisation": "e⁻ + Co(SiCl3)(CO) → Co(CO)⁺ + SiCl3 + 2 e⁻", "eV": {"ωB97M-V": 9.74, "PBE0-D3(BJ)": 9.8, "r²SCAN-D4": 10.02, "B2GP-PLYP-D3(BJ)": 9.87, "CCSD(T)": 9.94}, "agreement": "They agree on its sign, and span 0.28 eV (3% of ωB97M-V's).", "of_which_eV": {"zero-point": -0.03, "spin–orbit": 0.0}, "dissociation_energy_of_Co(SiCl3)(CO)⁺_into_these_in_ωB97M-V_eV": 2.17}, {"dissociative ionisation": "e⁻ + Co(SiCl3)(CO) → Co(CO) + SiCl3⁺ + 2 e⁻", "eV": {"ωB97M-V": 10.87, "PBE0-D3(BJ)": 10.96, "r²SCAN-D4": 10.72, "B2GP-PLYP-D3(BJ)": 11.06, "CCSD(T)": 10.83}, "agreement": "They agree on its sign, and span 0.34 eV (3% of ωB97M-V's).", "of_which_eV": {"zero-point": -0.01, "spin–orbit": 0.0}, "dissociation_energy_of_Co(SiCl3)(CO)⁺_into_these_in_ωB97M-V_eV": 3.31}, {"dissociative attachment": "e⁻ + Co(SiCl3)(CO) → Co(CO)⁻ + SiCl3", "eV": {"ωB97M-V": 2.51, "PBE0-D3(BJ)": 2.2, "r²SCAN-D4": 1.75, "B2GP-PLYP-D3(BJ)": 2.42, "CCSD(T)": 2.03}, "agreement": "They agree on its sign, and span 0.76 eV (30% of ωB97M-V's).", "of_which_eV": {"zero-point": -0.05, "spin–orbit": 0.0}, "dissociation_energy_of_Co(SiCl3)(CO)⁻_into_these_in_ωB97M-V_eV": 4.53}, {"dissociative attachment": "e⁻ + Co(SiCl3)(CO) → Co(CO) + SiCl3⁻", "eV": {"ωB97M-V": 0.1, "PBE0-D3(BJ)": 0.21, "r²SCAN-D4": 0.06, "B2GP-PLYP-D3(BJ)": 0.38, "CCSD(T)": 0.08}, "agreement": "They agree on its sign, and span 0.32 eV (320% of ωB97M-V's).", "of_which_eV": {"zero-point": -0.06, "spin–orbit": 0.0}, "dissociation_energy_of_Co(SiCl3)(CO)⁻_into_these_in_ωB97M-V_eV": 2.12}, {"ion pair": "e⁻ + Co(SiCl3)(CO) → Co(CO)⁺ + SiCl3⁻ + e⁻", "eV": {"ωB97M-V": 6.71, "PBE0-D3(BJ)": 7.0, "r²SCAN-D4": 7.33, "B2GP-PLYP-D3(BJ)": 7.03, "CCSD(T)": 7.02}, "agreement": "They agree on its sign, and span 0.62 eV (9% of ωB97M-V's).", "of_which_eV": {"zero-point": -0.06, "spin–orbit": 0.0}}]}, {"parts": [{"species": "Co(SiCl3)", "name": "(trichlorosilyl)cobalt", "spins": {"Co(SiCl3)": "triplet", "Co(SiCl3)⁺": "quartet", "Co(SiCl3)⁻": "quartet"}, "in_ωB97M-V_eV": {"adiabatic ionisation energy, to Co(SiCl3)⁺ (rearranged)": 7.99, "adiabatic electron affinity": 1.51}, "notes": ["Co(SiCl3)⁺ has 1 new Co–Cl contact at a bonding distance (2.37 Å).", "In ωB97M-V a quartet form of Co(SiCl3)⁺ with the neutral's bonds lies 0.11 eV higher at 0 K, and gives an ionisation energy of 8.10 eV."]}, {"species": "CO", "name": "carbon monoxide", "spins": {"CO": "singlet", "CO⁺": "doublet"}, "in_ωB97M-V_eV": {"adiabatic ionisation energy": 14.21}, "notes": ["No form of CO⁻ was found that holds its electron and lies less than 1 eV above CO, in ωB97X-D3(BJ) and without zero-point energy."]}], "thresholds": [{"bond dissociation energy at 0 K": "Co(SiCl3)(CO) → Co(SiCl3) + CO", "eV": {"ωB97M-V": 1.27, "PBE0-D3(BJ)": 1.5, "r²SCAN-D4": 1.78, "B2GP-PLYP-D3(BJ)": 1.53, "CCSD(T)": 1.51}, "agreement": "They agree on its sign, and span 0.51 eV (40% of ωB97M-V's).", "of_which_eV": {"zero-point": -0.08, "spin–orbit": 0.0}}, {"dissociative ionisation": "e⁻ + Co(SiCl3)(CO) → Co(SiCl3)⁺ (rearranged) + CO + 2 e⁻", "eV": {"ωB97M-V": 9.26, "PBE0-D3(BJ)": 9.37, "r²SCAN-D4": 9.63, "B2GP-PLYP-D3(BJ)": 9.88, "CCSD(T)": 9.46}, "agreement": "They agree on its sign, and span 0.62 eV (7% of ωB97M-V's).", "of_which_eV": {"zero-point": -0.07, "spin–orbit": 0.0}, "dissociation_energy_of_Co(SiCl3)(CO)⁺_into_these_in_ωB97M-V_eV": 1.7}, {"dissociative ionisation": "e⁻ + Co(SiCl3)(CO) → Co(SiCl3) + CO⁺ + 2 e⁻", "eV": {"ωB97M-V": 15.48, "PBE0-D3(BJ)": 15.48, "r²SCAN-D4": 15.61, "B2GP-PLYP-D3(BJ)": 15.56, "CCSD(T)": 15.51}, "agreement": "They agree on its sign, and span 0.13 eV (1% of ωB97M-V's).", "of_which_eV": {"zero-point": -0.07, "spin–orbit": 0.0}, "dissociation_energy_of_Co(SiCl3)(CO)⁺_into_these_in_ωB97M-V_eV": 7.92}, {"dissociative attachment": "e⁻ + Co(SiCl3)(CO) → Co(SiCl3)⁻ + CO", "eV": {"ωB97M-V": -0.24, "PBE0-D3(BJ)": -0.12, "r²SCAN-D4": 0.04, "B2GP-PLYP-D3(BJ)": -0.03, "CCSD(T)": -0.08}, "agreement": "They leave its sign open, as one is within 0.05 eV of zero, and span 0.28 eV (117% of ωB97M-V's).", "of_which_eV": {"zero-point": -0.1, "spin–orbit": 0.0}, "dissociation_energy_of_Co(SiCl3)(CO)⁻_into_these_in_ωB97M-V_eV": 1.79}, {"ion pair": "e⁻ + Co(SiCl3)(CO) → Co(SiCl3)⁻ + CO⁺ + e⁻", "eV": {"ωB97M-V": 13.97, "PBE0-D3(BJ)": 13.85, "r²SCAN-D4": 13.88, "B2GP-PLYP-D3(BJ)": 14.0, "CCSD(T)": 13.92}, "agreement": "They agree on its sign, and span 0.15 eV (1% of ωB97M-V's).", "of_which_eV": {"zero-point": -0.1, "spin–orbit": 0.0}}]}], "notes": ["In ωB97M-V the lowest dissociative ionisation here is e⁻ + Co(SiCl3)(CO) → Co(SiCl3)⁺ (rearranged) + CO + 2 e⁻, at 9.26 eV. It's the lowest in the other methods too.", "Of the thresholds given, the lowest whose ion keeps its own bonds is e⁻ + Co(SiCl3)(CO) → Co(CO)⁺ + SiCl3 + 2 e⁻, at 9.74 eV.", "In ωB97M-V the lowest dissociative attachment here is e⁻ + Co(SiCl3)(CO) → Co(SiCl3)⁻ + CO, at -0.24 eV. It's the lowest in the other methods too."]}, "structures": [{"species": "Co(SiCl3)(CO)", "spin": "triplet", "⟨S²⟩_in_ωB97M-V": 2.03, "spins_relaxed": ["singlet", "triplet"], "starts_relaxed": {"by the learned potential": 82, "by DFT": 11}, "in_ωB97X-D3(BJ)": {"parts": [{"part": "Co", "count": 1, "Hirshfeld_charge_e": 0.24, "Hirshfeld_spin": 2.05}, {"part": "SiCl3", "count": 1, "distances_Å": {"Co–Si": 2.357}, "Hirshfeld_charge_e": -0.32, "Hirshfeld_spin": 0.0}, {"part": "CO", "count": 1, "distances_Å": {"Co–C": 1.878}, "Hirshfeld_charge_e": 0.09, "Hirshfeld_spin": -0.05}], "angles_degrees": {"C–Co–Si": [179]}, "zero_point_energy_eV": 0.378, "harmonic_wavenumbers_cm⁻¹": "36 37 99 100 154 176 176 300 377 378 412 542 545 546 2217", "atoms_Å": "Co 0.000 0.000 0.000; Cl -0.381 3.266 -1.745; Si -0.797 1.237 -1.841; Cl -0.032 0.632 -3.671; Cl -2.855 1.136 -2.078; C 0.607 -0.991 1.475; O 0.966 -1.587 2.363"}}, {"species": "Co(SiCl3)(CO)⁺", "spin": "doublet", "⟨S²⟩_in_ωB97M-V": 0.87, "spins_relaxed": ["doublet", "quartet"], "starts_relaxed": {"by the learned potential": 40, "by DFT": 10}, "in_ωB97X-D3(BJ)": {"parts": [{"part": "Co", "count": 1, "Hirshfeld_charge_e": 0.31, "Hirshfeld_spin": 1.29}, {"part": "SiCl3", "count": 1, "distances_Å": {"Co–Si": 2.187}, "Hirshfeld_charge_e": 0.5, "Hirshfeld_spin": -0.24}, {"part": "CO", "count": 1, "distances_Å": {"Co–C": 1.836}, "Hirshfeld_charge_e": 0.19, "Hirshfeld_spin": -0.05}], "angles_degrees": {"C–Co–Si": [104]}, "zero_point_energy_eV": 0.41, "harmonic_wavenumbers_cm⁻¹": "52 63 93 152 158 198 252 321 388 403 437 482 642 691 2276", "atoms_Å": "Co 0.000 0.000 0.000; Cl 3.122 -0.100 -1.852; Si 1.143 0.017 -1.865; Cl 0.296 -0.478 -3.588; Cl 0.439 1.891 -1.126; C -0.046 -1.776 0.466; O -0.040 -2.873 0.700"}}, {"species": "Co(SiCl3)(CO)⁻", "spin": "doublet", "⟨S²⟩_in_ωB97M-V": 0.86, "spins_relaxed": ["doublet", "quartet"], "starts_relaxed": {"by the learned potential": 36, "by DFT": 8}, "in_ωB97X-D3(BJ)": {"parts": [{"part": "Co", "count": 1, "Hirshfeld_charge_e": -0.15, "Hirshfeld_spin": 1.24}, {"part": "SiCl3", "count": 1, "distances_Å": {"Co–Si": 2.349}, "Hirshfeld_charge_e": -0.57, "Hirshfeld_spin": 0.0}, {"part": "CO", "count": 1, "distances_Å": {"Co–C": 1.712}, "Hirshfeld_charge_e": -0.27, "Hirshfeld_spin": -0.24}], "angles_degrees": {"C–Co–Si": [179]}, "zero_point_energy_eV": 0.362, "harmonic_wavenumbers_cm⁻¹": "33 40 93 95 150 173 173 271 403 405 470 470 500 566 1997", "atoms_Å": "Co 0.000 0.000 0.000; Cl -0.211 3.613 -1.246; Si -0.744 1.583 -1.567; Cl -0.123 1.346 -3.584; Cl -2.840 1.784 -1.841; C 0.523 -1.148 1.157; O 0.876 -1.926 1.945"}}], "notes_on_the_results": {"doubts": ["ωB97M-V is 0.47 eV from CCSD(T) for e⁻ + Co(SiCl3)(CO) → Co(CO)⁻ + SiCl3 (and over 0.35 eV for the vertical electron affinity and the adiabatic electron affinity), so the main value is unsure.", "The methods disagree on the form of Co(SiCl3)(CO): another is lower in r²SCAN-D4, by up to 0.12 eV.", "In the reference determinant of CCSD(T), Co(SiCl3)(CO)⁺ is a mixture of spins (⟨S²⟩ is 1.16, against 0.75 for a pure doublet), which makes CCSD(T) and B2GP-PLYP-D3(BJ) less sure.", "In the reference determinant of CCSD(T), Co(SiCl3)(CO)⁻ is a mixture of spins (⟨S²⟩ is 1.18, against 0.75 for a pure doublet), which makes CCSD(T) and B2GP-PLYP-D3(BJ) less sure.", "In ωB97M-V, Co(CO) is a mixture of spins (⟨S²⟩ is 0.99, against 0.75 for a pure doublet), and no energy is corrected for that.", "In ωB97M-V, Co(CO)⁻ is a mixture of spins (⟨S²⟩ is 2.25, against 2.00 for a pure triplet), and no energy is corrected for that.", "The methods disagree on the spin of Co(SiCl3)⁺: the doublet is lower in B2GP-PLYP-D3(BJ), by up to 0.19 eV. The relaxed Co(SiCl3)⁺ is taken as the quartet in every method.", "The methods disagree on the spin of Co(SiCl3)⁻: the doublet is lower in ωB97M-V, by up to 0.09 eV. The relaxed Co(SiCl3)⁻ is taken as the quartet in every method.", "In ωB97M-V, Co(SiCl3)(CO)⁺ at the neutral's structure is a mixture of spins (⟨S²⟩ is 1.62, against 0.75 for a pure doublet), and no energy is corrected for that.", "In ωB97M-V, Co(SiCl3)(CO)⁻ at the neutral's structure is a mixture of spins (⟨S²⟩ is 0.92, against 0.75 for a pure doublet), and no energy is corrected for that.", "In B2GP-PLYP-D3(BJ), Co(SiCl3)(CO)⁻ at the neutral's structure slid away from the electronic state that it started in."]}, "run_times": ["search over shapes, conformers and spins, with the learned potential OrbMol-v2, 3 runs (3 to 7 atoms): 10 to 45 s each on 4 vCPUs (AMD EPYC).", "ωB97X-D3(BJ) relaxations of a neutral species, with its vibrations, and its single points in four functionals and with spin–orbit coupling, and its ions at that structure, its Hartree–Fock orbitals and its dipole in small fields, in PySCF (7 atoms): 3,103 s on 8 vCPUs (AMD EPYC).", "CCSD(T) in a quadruple-zeta basis, in PySCF, 6 runs (7 atoms): 4,114 to 9,093 s each on 32 vCPUs (AMD EPYC, Intel Xeon).", "search over the ions' shapes, conformers and spins, with the learned potential OrbMol-v2, 4 runs (3 to 7 atoms): 14 to 70 s each on 4 vCPUs (AMD EPYC).", "ωB97X-D3(BJ) relaxations of a cation, with its vibrations, and its single points in four functionals and with spin–orbit coupling, in PySCF (7 atoms): 2,549 s on 8 vCPUs (AMD EPYC).", "ωB97X-D3(BJ) relaxations of an anion, with its vibrations, and its single points in four functionals and with spin–orbit coupling, in PySCF (7 atoms): 2,911 s on 8 vCPUs (AMD EPYC).", "ωB97X-D3(BJ) relaxations of a neutral species, with its vibrations, and its single points in four functionals and with spin–orbit coupling, and its ions at that structure, its Hartree–Fock orbitals and its dipole in small fields, in PySCF, 5 runs (2 to 7 atoms): 21 to 2,253 s each on 4 vCPUs (AMD EPYC).", "CCSD(T) in a quadruple-zeta basis, in PySCF, 9 runs (3 to 4 atoms): 70 to 490 s each on 8 vCPUs (AMD EPYC, Intel Xeon).", "ωB97X-D3(BJ) relaxations of a cation, with its vibrations, and its single points in four functionals and with spin–orbit coupling, in PySCF, 5 runs (2 to 5 atoms): 26 to 1,079 s each on 4 vCPUs (AMD EPYC, Intel Xeon).", "ωB97X-D3(BJ) relaxations of an anion, with its vibrations, and its single points in four functionals and with spin–orbit coupling, in PySCF, 3 runs (3 to 5 atoms): 212 to 1,339 s each on 4 vCPUs (AMD EPYC).", "CCSD(T) in a quadruple-zeta basis, in PySCF, 6 runs (5 atoms): 1,092 to 3,942 s each on 16 vCPUs (AMD EPYC, Intel Xeon).", "ωB97X-D3(BJ) relaxations of a neutral species, with a single point in ωB97M-V, in PySCF (5 atoms): 107 s on 4 vCPUs (AMD EPYC).", "CCSD(T) in a quadruple-zeta basis, in PySCF, 2 runs (2 atoms): 7 to 11 s each on 4 vCPUs (AMD EPYC).", "ωB97X-D3(BJ) relaxations of an anion, in PySCF (2 atoms): 14 s on 4 vCPUs (AMD EPYC)."]}